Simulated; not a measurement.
{"formula": "Zr2Fe2Co15", "space_group": "R-3m", "property": "Bader charges", "method": {"name": "r²SCAN, with Bader's analysis of the density", "program": "our DFT code", "known_error": "In our tests on over 100 crystals, our DFT code's and VASP's mean charges of an element differed by 0.01 e in the median, and by about 0.3 e at most, in perchlorates, where our DFT code's match a calculation with all the electrons."}, "notes": ["Sites are numbered by element in the order of the structure's list, and are given only where an element's atoms differ by 0.05 e or more.", "A Bader charge is not an oxidation state: in a salt it's usually smaller, and in an alloy it also counts how the atoms share the space.", "Our own script averages the atoms' charges, and gives any maximum of the density on a bond between two like atoms of a non-metal or metalloid to those atoms.", "Electrons between the atoms, as in an electride, count as an atom's unless the density has a maximum there.", "The remaining notes are on the crystal's structure and ground state.", "r²SCAN puts the magnetic metals Cr, Fe and Co too low in energy beside many of their compounds, so one that has been made can seem unstable, most of all where that element is among its competing phases.", "r²SCAN can give a metal moments that are too large, or that the real one lacks, and can choose the wrong order."], "structure": {"cell": {"a": 8.172, "c": 11.972}, "sites": [["Zr", "6c", 0, 0, 0.3471], ["Fe", "6c", 0, 0, 0.0998], ["Co", "9d", 0.5, 0, 0.5], ["Co", "18f", 0.2917, 0, 0], ["Co", "18h", 0.1635, 0.8365, 0.4827]], "relaxed_in": "r²SCAN", "starting_structure": "a calculated one from the Alexandria database"}, "values": {"mean_charges_e": {"Zr": 1.69, "Fe": 0.25, "Co": -0.26}, "charges_of_unlike_sites_e": {"Co1": -0.26, "Co2": -0.22, "Co3": -0.3}, "mean_basin_volumes_Å3": {"Zr": 13.8, "Fe": 11.3, "Co": 12.0}}, "ground_state": {"method": "r²SCAN", "program": "our DFT code", "energy_above_hull_meV_per_atom": 55, "magnetic_order": "ferromagnetic"}, "run_times": {"this_property": ["Our DFT code, r²SCAN single point with Bader charges (19 atoms, 500 k-points, spin-polarised): 72 s on 16 vCPUs (AMD EPYC)."]}}